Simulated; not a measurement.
{"material": "amorphous SiO₂/largely crystalline HfO₂ with an oxide layer of 75% Pm and 25% Lu", "family": "dipole layers between amorphous silica and largely crystalline hafnia", "design": {"dopant": "Pm", "codopant": "Lu", "share": 25}, "added_cations_1e14_per_cm2": {"Lu": 1.81, "Pm": 5.44}, "method": "Learned potentials made this structure. NEP89 quenched the two films, and PET-MAD relaxed them, and then, with every mass set to 25 u, melted the middle of the stack at 5000 K, held it at 3200 K for 4.5 ps, cooled it to 1400 K in 9 ps and then to 100 K, and relaxed it. r²SCAN in our DFT code at 500 eV (PAW, Γ point, dipole correction) then relaxed it for up to 12 steps, towards 0.12 eV/Å. Atoms tagged 0 stayed where the potentials put them, and those tagged 2 moved as one body. The undoped stacks' and crystalline oxides' values were calculated beforehand in our DFT code, with the same PAW files. A threshold shift is the vacuum step of a blank, which is the same stack with a layer of HfO₂, less this stack's. The learned potential is poor for open 4f shells, so it melted La in place of Pm, and only the DFT relaxation tells the two apart. There Pm is trivalent, with its 4f electrons held in the core, so their levels are left out of the gap.", "check_against_measurements": "This method missed its check: for six elements, differences between mean shifts were 0.32 V off, where 0.25 was allowed and predicting no change gives 0.44. That supports a large change's direction, and not its size. The other quantities are unchecked. No measured shift was compared for Lu. No measured shift was compared for Pm.", "limits": "There is no silicon channel, gate metal or fixed charge, and the layer was put at the interface by hand. The potentials have no explicit long-range electrostatics. PET-MAD's energies favour large dipoles more than r²SCAN's do, so it probably exaggerates differences between layers. The slab's free faces can set its gap. The melt's height is fixed by an assumed volume for each oxide, which the added thickness mostly repeats.", "note": "This is one small glass. Its step scatters from glass to glass by 0.6 to 1.2 V, depending on the layer, so only the mean of many is a prediction. A state's shares are as our DFT code divides it among the atoms, and another division would give other shares.", "caution": "Some of these results are doubtful; see the notes after them.", "zero_of_the_shifts": "The blank only adds HfO₂ to HfO₂, which should shift nothing, yet its vacuum step lies 0.26 ± 0.05 V from that of the stack with no layer, for an unknown cause. So the zero of these shifts is unsure by about that much, and those from the blank were mostly more negative than the measured ones.", "threshold_shift_of_all_cells_V": {"mean": -0.465, "standard_error": 0.071, "cells": 128, "mean_from_the_stack_with_no_layer": -0.201}, "r2SCAN": {"vacuum_step_hafnia_less_silica_eV": -0.093, "slab_gap_eV": 4.149, "highest_filled_state_shares": {"O": 0.95, "Si": 0.0, "Hf": 0.05, "Pm": 0.0, "Lu": 0.0}, "lowest_empty_state_shares": {"O": 0.68, "Si": 0.17, "Hf": 0.04, "Pm": 0.09, "Lu": 0.03}, "threshold_shift_V": -0.858, "largest_force_left_eV_per_angstrom": 0.084, "dopants": {"Lu": {"effective_coordination_number": 4.89, "oxygen_bond_angstrom": 2.176, "share_of_its_oxygens_on_Si": 0.5, "share_of_its_oxygens_on_Hf": 0.4}, "Pm": {"effective_coordination_number": 5.17, "oxygen_bond_angstrom": 2.357, "share_of_its_oxygens_on_Si": 0.31, "share_of_its_oxygens_on_Hf": 0.77}}, "Si_O_Si_bridges": 43, "oxygens_on_one_Si": 10, "O_O_bonds": 0}, "structure_from_the_learned_potentials": {"cell_angstrom": [10.5, 10.5, 29.0], "elements": "O O O O Si O O Si O O O Si O O Si O O Si O O O O O O O O O O Si O Si O Si O O Si O Si O O O O Si O Si O O Si O O Si Si Si O O Si O O O O O Si Si O Si Si O Si Si Si O O O O O O O O O O Hf Hf Hf Hf Hf O Hf O O Hf Hf O O O O O O O O Hf O O O Hf Hf O Hf O O Hf Hf O Hf O O Hf O O O O O O Hf O O Hf Hf Hf O O Hf Hf Hf O Hf O O O O O O O O O O Pm O O Pm Pm O O O O O Lu O O O Pm O Lu Pm Pm", "tags": "01000010101100001000110010110110011101110110101010101000111111100011011021212121222121112212122222112212122111122221211112211211211122221111122111111111111111111111", "positions_angstrom": [[1.927, 1.31, 7.571], [6.008, 6.646, 11.505], [3.949, 4.829, 5.799], [0.362, 1.265, 5.45], [1.901, 1.433, 5.938], [4.692, 8.739, 5.315], [0.35, 4.907, 13.974], [2.369, 4.428, 5.929], [4.77, 4.739, 12.928], [0.579, 6.617, 7.373], [0.911, 9.637, 12.019], [0.926, 6.435, 13.787], [9.398, 4.539, 7.15], [5.057, 4.369, 8.0], [8.849, 8.543, 5.995], [2.846, 0.21, 5.423], [1.243, 3.95, 11.741], [0.757, 1.27, 8.687], [10.086, 7.746, 5.274], [2.122, 8.178, 5.794], [9.31, 3.26, 11.29], [10.123, 8.445, 10.048], [7.41, 8.107, 5.362], [7.438, 3.297, 8.376], [5.546, 3.854, 10.471], [5.612, 6.641, 6.609], [5.148, 7.844, 9.4], [3.25, 0.29, 11.664], [5.364, 5.053, 6.569], [9.096, 8.843, 12.572], [5.558, 3.619, 12.098], [6.166, 9.104, 7.433], [8.04, 3.655, 6.899], [4.888, 2.167, 12.244], [0.077, 5.02, 9.52], [8.748, 8.638, 9.17], [9.86, 1.13, 7.882], [1.153, 3.594, 13.357], [2.723, 8.49, 10.517], [0.677, 2.582, 9.576], [2.357, 2.89, 5.376], [7.988, 10.052, 9.555], [6.41, 6.947, 9.997], [6.804, 4.389, 6.088], [0.161, 3.737, 10.544], [1.598, 4.3, 7.385], [4.562, 8.027, 13.3], [5.981, 8.136, 6.126], [7.314, 1.68, 10.721], [1.528, 5.65, 5.175], [6.717, 0.232, 10.353], [9.491, 1.085, 6.295], [6.246, 4.179, 9.07], [8.904, 10.156, 5.844], [3.611, 9.394, 7.621], [0.962, 7.053, 5.856], [7.101, 3.524, 12.588], [0.565, 7.006, 12.238], [7.804, 7.695, 10.053], [1.299, 0.141, 9.708], [6.848, 5.669, 9.14], [8.105, 2.394, 11.98], [4.643, 0.601, 12.451], [8.875, 8.168, 7.569], [4.966, 9.235, 8.512], [0.256, 5.11, 7.888], [5.986, 10.254, 11.805], [10.344, 8.382, 11.68], [3.306, 9.262, 6.022], [2.127, 9.902, 10.891], [5.394, 0.05, 9.382], [8.444, 2.309, 6.075], [2.471, 6.583, 23.763], [1.661, 10.246, 14.919], [2.467, 1.334, 23.766], [1.103, 2.771, 17.335], [5.968, 9.023, 23.822], [3.967, 0.509, 17.761], [4.216, 1.373, 21.812], [4.293, 4.973, 18.347], [9.469, 5.212, 22.292], [4.219, 2.626, 23.396], [0.72, 7.875, 23.394], [0.575, 6.756, 19.624], [7.718, 7.876, 23.393], [10.394, 7.794, 17.783], [0.591, 8.95, 16.207], [0.51, 2.21, 13.858], [7.718, 1.376, 21.811], [0.719, 2.625, 23.394], [3.187, 9.213, 18.431], [2.469, 9.024, 23.825], [5.851, 8.956, 15.722], [0.72, 4.097, 22.006], [0.715, 1.374, 21.81], [2.469, 3.774, 23.823], [9.468, 6.58, 23.764], [7.716, 6.625, 21.809], [6.001, 5.773, 20.228], [3.879, 4.873, 14.884], [5.967, 6.582, 23.764], [9.469, 3.771, 23.817], [7.728, 7.037, 15.205], [2.471, 10.462, 22.297], [9.22, 9.283, 18.637], [5.968, 1.333, 23.766], [5.969, 5.212, 22.293], [9.297, 0.186, 20.149], [9.406, 5.396, 20.128], [7.825, 6.52, 19.698], [4.314, 1.4, 19.588], [7.718, 9.348, 22.006], [5.969, 10.462, 22.296], [9.469, 9.02, 23.817], [5.969, 3.774, 23.82], [7.634, 1.468, 19.599], [4.217, 6.623, 21.807], [9.42, 7.948, 20.123], [7.588, 8.025, 18.3], [4.514, 0.382, 14.048], [2.86, 2.74, 19.371], [4.218, 4.096, 22.006], [4.218, 7.874, 23.394], [4.747, 7.953, 18.49], [9.09, 2.728, 19.015], [7.719, 2.626, 23.394], [6.541, 7.289, 16.679], [5.9, 3.996, 17.319], [4.219, 9.346, 22.007], [2.512, 4.798, 16.256], [2.331, 4.304, 18.172], [4.136, 6.456, 19.7], [9.47, 10.462, 22.294], [0.723, 9.348, 22.007], [2.469, 5.211, 22.293], [7.718, 4.098, 22.005], [5.972, 0.298, 20.198], [5.951, 2.611, 18.885], [7.851, 0.278, 17.969], [2.734, 0.05, 20.063], [0.531, 10.217, 17.931], [9.469, 1.33, 23.766], [0.718, 6.623, 21.809], [2.386, 5.367, 20.13], [0.39, 7.494, 14.838], [6.938, 7.963, 13.341], [8.464, 1.315, 13.111], [2.343, 7.796, 19.586], [0.734, 1.552, 19.392], [7.25, 0.722, 15.849], [2.657, 3.437, 13.931], [2.558, 6.292, 13.831], [5.335, 5.779, 16.003], [0.642, 5.328, 18.223], [4.651, 3.192, 15.915], [3.826, 9.066, 14.916], [7.456, 2.928, 16.487], [7.361, 5.442, 17.866], [2.586, 8.548, 16.66], [9.425, 4.113, 17.235], [9.386, 10.068, 15.515], [10.238, 0.223, 13.662], [2.545, 1.824, 15.685], [3.63, 6.753, 11.698]]}, "structure_after_r2SCAN": {"cell_angstrom": [10.5, 10.5, 29.0], "elements": "O O O O Si O O Si O O O Si O O Si O O Si O O O O O O O O O O Si O Si O Si O O Si O Si O O O O Si O Si O O Si O O Si Si Si O O Si O O O O O Si Si O Si Si O Si Si Si O O O O O O O O O O Hf Hf Hf Hf Hf O Hf O O Hf Hf O O O O O O O O Hf O O O Hf Hf O Hf O O Hf Hf O Hf O O Hf O O O O O O Hf O O Hf Hf Hf O O Hf Hf Hf O Hf O O O O O O O O O O Pm O O Pm Pm O O O O O Lu O O O Pm O Lu Pm Pm", "tags": "01000010101100001000110010110110011101110110101010101000111111100011011021212121222121112212122222112212122111122221211112211211211122221111122111111111111111111111", "positions_angstrom": [[1.927, 1.31, 7.571], [5.997, 6.62, 11.451], [3.949, 4.829, 5.799], [0.362, 1.265, 5.45], [1.901, 1.433, 5.938], [4.692, 8.739, 5.315], [0.132, 4.992, 13.908], [2.369, 4.428, 5.929], [4.516, 4.765, 12.736], [0.579, 6.617, 7.373], [0.863, 9.56, 11.947], [0.736, 6.484, 13.548], [9.398, 4.539, 7.15], [5.057, 4.369, 8.0], [8.849, 8.543, 5.995], [2.846, 0.21, 5.423], [1.115, 3.984, 11.716], [0.757, 1.27, 8.687], [10.086, 7.746, 5.274], [2.122, 8.178, 5.794], [9.16, 3.328, 11.257], [10.073, 8.528, 9.931], [7.41, 8.107, 5.362], [7.438, 3.297, 8.376], [5.52, 3.943, 10.41], [5.612, 6.641, 6.609], [5.124, 7.831, 9.374], [3.212, 0.192, 11.651], [5.364, 5.053, 6.569], [8.941, 9.04, 12.364], [5.397, 3.662, 12.005], [6.166, 9.104, 7.433], [8.04, 3.655, 6.899], [4.727, 2.199, 12.018], [0.018, 5.022, 9.496], [8.686, 8.709, 9.123], [9.86, 1.13, 7.882], [0.933, 3.663, 13.327], [2.666, 8.433, 10.401], [0.58, 2.57, 9.588], [2.357, 2.89, 5.376], [7.937, 10.134, 9.476], [6.403, 6.948, 9.954], [6.804, 4.389, 6.088], [0.047, 3.747, 10.529], [1.598, 4.3, 7.385], [4.458, 8.135, 13.094], [5.981, 8.136, 6.126], [7.222, 1.76, 10.657], [1.528, 5.65, 5.175], [6.677, 0.3, 10.293], [9.491, 1.085, 6.295], [6.269, 4.212, 9.045], [8.904, 10.156, 5.844], [3.611, 9.394, 7.621], [0.962, 7.053, 5.856], [6.913, 3.556, 12.578], [0.183, 6.96, 12.046], [7.736, 7.792, 10.04], [1.304, 0.15, 9.697], [6.891, 5.703, 9.074], [7.954, 2.47, 11.957], [4.595, 0.648, 12.359], [8.875, 8.168, 7.569], [4.966, 9.235, 8.512], [0.256, 5.11, 7.888], [5.963, 10.305, 11.748], [10.193, 8.43, 11.564], [3.306, 9.262, 6.022], [2.093, 9.827, 10.847], [5.352, 0.079, 9.342], [8.444, 2.309, 6.075], [2.24, 6.774, 23.345], [1.589, 10.383, 14.633], [2.236, 1.525, 23.348], [0.928, 2.98, 16.882], [5.738, 9.214, 23.404], [3.726, 0.717, 17.376], [3.985, 1.564, 21.394], [4.109, 5.118, 17.993], [9.238, 5.403, 21.874], [3.988, 2.818, 22.978], [0.489, 8.066, 22.976], [0.356, 6.897, 19.224], [7.487, 8.067, 22.976], [10.295, 7.962, 17.449], [0.56, 9.061, 15.933], [0.204, 2.308, 13.728], [7.487, 1.567, 21.393], [0.488, 2.816, 22.977], [3.059, 9.388, 18.193], [2.238, 9.215, 23.408], [5.966, 8.995, 15.278], [0.489, 4.288, 21.588], [0.484, 1.566, 21.392], [2.238, 3.966, 23.406], [9.236, 6.771, 23.346], [7.485, 6.816, 21.391], [5.811, 5.919, 19.804], [3.628, 4.998, 14.704], [5.736, 6.773, 23.346], [9.238, 3.962, 23.399], [7.749, 6.984, 14.698], [2.24, 10.653, 21.879], [9.05, 9.459, 18.228], [5.738, 1.524, 23.348], [5.738, 5.403, 21.875], [9.106, 0.359, 19.735], [9.174, 5.573, 19.758], [7.63, 6.692, 19.298], [4.087, 1.652, 19.221], [7.487, 9.54, 21.588], [5.738, 10.653, 21.878], [9.238, 9.211, 23.399], [5.738, 3.965, 23.403], [7.423, 1.593, 19.201], [3.986, 6.814, 21.389], [9.201, 8.127, 19.717], [7.493, 8.131, 17.808], [4.574, 0.53, 13.97], [2.581, 2.909, 18.948], [3.988, 4.288, 21.588], [3.987, 8.065, 22.976], [4.618, 8.185, 18.282], [8.934, 2.812, 18.579], [7.488, 2.818, 22.976], [6.624, 7.251, 16.19], [5.734, 4.118, 17.003], [3.988, 9.538, 21.589], [2.306, 5.479, 16.004], [2.1, 4.536, 17.754], [3.948, 6.61, 19.303], [9.239, 10.653, 21.876], [0.492, 9.539, 21.589], [2.238, 5.402, 21.876], [7.487, 4.289, 21.587], [5.724, 0.472, 19.776], [5.761, 2.807, 18.589], [7.629, 0.395, 17.589], [2.502, 0.27, 19.689], [0.394, 10.431, 17.572], [9.238, 1.521, 23.349], [0.487, 6.814, 21.391], [2.142, 5.544, 19.688], [0.342, 7.644, 14.551], [6.854, 8.119, 13.051], [8.248, 1.362, 13.086], [2.124, 7.957, 19.198], [0.526, 1.711, 19.002], [7.188, 0.766, 15.432], [2.402, 3.48, 13.965], [2.349, 6.286, 13.4], [5.257, 5.848, 15.633], [0.316, 5.415, 17.853], [4.233, 3.363, 15.833], [3.841, 9.18, 14.74], [7.197, 2.99, 16.097], [7.285, 5.526, 17.446], [2.527, 8.701, 16.399], [9.249, 4.104, 16.825], [9.266, 10.131, 15.279], [10.143, 0.288, 13.478], [2.418, 1.807, 15.595], [3.652, 6.795, 11.585]]}, "notes_on_the_results": {"known_limit": "Where our DFT code holds a lanthanide's 4f shell in the core, it uses pslibrary's PAW files with an added f projector. That projector was set by agreement with VASP, so a repeat in VASP isn't wholly independent. "}, "run_times": ["melt and quench of 2 cells with the learned potential PET-MAD, 64 runs (164 atoms): 3,929 to 6,379 s each on 4 vCPUs (AMD EPYC).", "r²SCAN relaxation in our DFT code, 128 runs (164 atoms): 197 to 1,053 s each on 16 vCPUs (AMD EPYC, Intel Xeon).", "HSE06 single point in our DFT code, 4 runs (164 atoms): 778 to 956 s each on 16 vCPUs (AMD EPYC, Intel Xeon)."]}